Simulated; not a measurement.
{"formula": "La3Ru8B6", "space_group": "Fmmm", "property": "Raman spectrum", "method": {"name": "harmonic modes at Γ, from force constants by perturbation theory in r²SCAN", "program": "The DFT code, with our own scripts for the modes and their symmetries", "known_error": "In our tests on 8 metals, half of 23 measured Raman lines were met within 2.1%, but three were 13 to 15% off."}, "notes": ["Only a few kinds of bond are examined in naming a mode's motion, so it may also stretch others.", "The lines' areas aren't calculated.", "A negative frequency is an imaginary one.", "The k-points can move a metal's low modes far: in our tests a denser mesh raised one by half in one metal, and made a large imaginary one real in another.", "Wavevectors q are in the reciprocal axes of the conventional cell."], "caution": "Some of these results are doubtful; see the notes after them.", "values": {"lines_allowed_by_symmetry": 24, "strongest_line_cm-1": null, "strongest_line_percent_of_area": null, "strongest_line_efficiency_1e-9_per_cm_per_sr": null, "total_efficiency_1e-9_per_cm_per_sr": null, "lines": [{"frequency_cm-1": -38, "symmetry": "B2g", "kinetic_energy_and_motion": "Ru 59%, La 41%"}, {"frequency_cm-1": 74, "symmetry": "B3g", "kinetic_energy_and_motion": "Ru 51%, La 49%"}, {"frequency_cm-1": 83, "symmetry": "B2g", "kinetic_energy_and_motion": "Ru 100%"}, {"frequency_cm-1": 112, "symmetry": "B2g", "kinetic_energy_and_motion": "Ru 91%"}, {"frequency_cm-1": 113, "symmetry": "B3g", "kinetic_energy_and_motion": "Ru 68%, La 31%"}, {"frequency_cm-1": 120, "symmetry": "Ag", "kinetic_energy_and_motion": "La 66%, Ru 33%"}, {"frequency_cm-1": 129, "symmetry": "B2g", "kinetic_energy_and_motion": "Ru 50%, La 49%"}, {"frequency_cm-1": 137, "symmetry": "Ag", "kinetic_energy_and_motion": "Ru 66%, La 33%"}, {"frequency_cm-1": 147, "symmetry": "B3g", "kinetic_energy_and_motion": "Ru 79%, La 19%"}, {"frequency_cm-1": 148, "symmetry": "B1g", "kinetic_energy_and_motion": "Ru 97%"}, {"frequency_cm-1": 164, "symmetry": "B2g", "kinetic_energy_and_motion": "Ru 95%"}, {"frequency_cm-1": 190, "symmetry": "B1g", "kinetic_energy_and_motion": "Ru 93%"}, {"frequency_cm-1": 191, "symmetry": "Ag", "kinetic_energy_and_motion": "Ru 95%"}, {"frequency_cm-1": 225, "symmetry": "B3g", "kinetic_energy_and_motion": "Ru 86%"}, {"frequency_cm-1": 273, "symmetry": "B3g", "kinetic_energy_and_motion": "Ru 88%"}, {"frequency_cm-1": 361, "symmetry": "Ag", "kinetic_energy_and_motion": "B 96%; stretches Ru–B"}, {"frequency_cm-1": 378, "symmetry": "B3g", "kinetic_energy_and_motion": "B 87%; stretches Ru–B"}, {"frequency_cm-1": 417, "symmetry": "B1g", "kinetic_energy_and_motion": "B 92%; stretches Ru–B"}, {"frequency_cm-1": 425, "symmetry": "Ag", "kinetic_energy_and_motion": "B 99%; stretches Ru–B"}, {"frequency_cm-1": 464, "symmetry": "B2g", "kinetic_energy_and_motion": "B 95%; stretches Ru–B"}, {"frequency_cm-1": 509, "symmetry": "B3g", "kinetic_energy_and_motion": "B 87%; stretches Ru–B"}, {"frequency_cm-1": 510, "symmetry": "B1g", "kinetic_energy_and_motion": "B 98%; stretches Ru–B"}, {"frequency_cm-1": 580, "symmetry": "B3g", "kinetic_energy_and_motion": "B 97%; stretches Ru–B"}, {"frequency_cm-1": 629, "symmetry": "Ag", "kinetic_energy_and_motion": "B 99%; stretches Ru–B"}], "optical_modes_by_where_symmetry_allows_them": {"Raman": "6Ag + 4B1g + 6B2g + 8B3g", "infrared": "7B1u + 8B2u + 7B3u", "neither Raman nor infrared": "2Au"}}, "structure": {"cell": {"a": 5.56, "b": 9.779, "c": 17.546}, "sites": [["La", "4a", 0, 0, 0], ["La", "8i", 0, 0, 0.181], ["Ru", "8f", 0.25, 0.25, 0.25], ["Ru", "8i", 0, 0, 0.4135], ["Ru", "16j", 0.25, 0.25, 0.0859], ["B", "8h", 0, 0.3302, 0], ["B", "16m", 0, 0.1647, 0.329]], "relaxed_in": "r²SCAN", "starting_structure": "a calculated one from the Materials Project"}, "ground_state": {"method": "r²SCAN", "program": "dft", "energy_above_hull_meV_per_atom": 42, "magnetic_order": "none"}, "notes_on_the_results": {"notes": ["In frozen waves, with the same functional and other k-points, the mode nearest to the one at 38i cm⁻¹ lies at 5, so that frequency is doubtful.", "In r²SCAN the crystal has no gap, so any laser would be in resonance.", "The lowest frequency is too near zero to tell whether the crystal would distort, since for such a vibration a real one under 54 cm⁻¹ can't be told from an imaginary one.", "Its harmonic spectrum, by frozen waves, has a mode of 37i cm⁻¹ at the zone-boundary point q = (0, 0, 1), so the crystal may distort at 0 K, and all of this is for the undistorted structure."]}, "run_times": {"this_property": ["r²SCAN DFPT Γ-point phonons with their ground state (17 atoms, 375 k-points): 78 min on 16 vCPUs (Intel Xeon)."]}}